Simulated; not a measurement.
{"formula": "Ca2MnZrO6", "space_group": "P2_1/c", "property": "electric field gradients and quadrupole couplings", "method": {"name": "r²SCAN+U (U = 1.7 eV on Mn)", "program": "dft", "known_error": "In our tests on 74 crystals, none a known magnet or with a U, 83 quadrupole couplings lay typically 10% from the measured ones, but small ones can be far off, and in four salts with nearly degenerate d orbitals Fe's Mössbauer splittings were mostly 1.6 to 3 times too large."}, "notes": ["The gradients are for atoms at rest. Vzz is the tensor's principal value of largest size. A coupling is the size of eQVzz/h, for the isotope's tabulated quadrupole moment Q (Stone, IAEA, INDC(NDS)-0833, 2021). A site's number counts its element's sites in the structure's order.", "The gradients are those of the magnetic state, whose order, uneven filling of the orbitals or slight distortion can give a site a gradient or an asymmetry that the structure's symmetry forbids. Where it makes a site's atoms differ, the largest is given. An NQR line leaves out the hyperfine field of that order, which would split it.", "The remaining notes are on the crystal's structure and ground state.", "In our tests on oxides, the gap in r²SCAN with a U missed measured ones by 0.5 eV on average, and was about as often too wide as too narrow.", "r²SCAN+U can choose the wrong magnetic order, or give one to a crystal that really has none."], "caution": "Some of these results are doubtful; see the notes after them.", "structure": {"cell": {"a": 5.425, "b": 5.532, "c": 9.414, "beta": 124.82}, "sites": [["Ca", "4e", 0.2381, 0.0454, 0.749], ["Mn", "2a", 0, 0, 0], ["Zr", "2d", 0.5, 0, 0.5], ["O", "4e", 0.1495, 0.2181, 0.4552], ["O", "4e", 0.2372, 0.6978, 0.4557], ["O", "4e", 0.3231, 0.0241, 0.2384]], "relaxed_in": "r²SCAN+U (U = 1.7 eV on Mn)", "starting_structure": "a calculated one from the Alexandria database"}, "values": {"sites": {"Ca": {"Vzz_1e21_V_per_m2": -2.19, "asymmetry": 0.26, "isotope": "43Ca", "quadrupole_coupling_size_MHz": 2.16, "highest_NQR_line_MHz": 0.46}, "Mn": {"Vzz_1e21_V_per_m2": 0.31, "asymmetry": 0.96, "Vzz_axis": "at 75° to its shortest bond (to O)", "isotope": "55Mn", "quadrupole_coupling_size_MHz": 2.46, "highest_NQR_line_MHz": 0.655}, "Zr": {"Vzz_1e21_V_per_m2": -1.28, "asymmetry": 0.84, "isotope": "91Zr", "quadrupole_coupling_size_MHz": 5.45, "highest_NQR_line_MHz": 1.48}, "O1": {"Vzz_1e21_V_per_m2": 6.08, "asymmetry": 0.36, "isotope": "17O", "quadrupole_coupling_size_MHz": 3.77, "highest_NQR_line_MHz": 1.1}, "O2": {"Vzz_1e21_V_per_m2": 5.96, "asymmetry": 0.34, "isotope": "17O", "quadrupole_coupling_size_MHz": 3.69, "highest_NQR_line_MHz": 1.08}, "O3": {"Vzz_1e21_V_per_m2": 6.18, "asymmetry": 0.16, "isotope": "17O", "quadrupole_coupling_size_MHz": 3.82, "highest_NQR_line_MHz": 1.14}}}, "ground_state": {"method": "r²SCAN+U", "program": "dft", "energy_above_hull_meV_per_atom": 3, "magnetic_order": "antiferromagnetic"}, "notes_on_the_results": {"notes": ["By Löwdin's projections, Mn's d orbitals hold 4.94 electrons, and dxy + dx²−y² − (dxz + dyz)/2 − dz² is 0.00, with z along the axis of Vzz. These counts move charge from anions to cations, so they compare only between sites with like neighbours, and to about 0.03 electron. A positive imbalance makes Vzz more positive, but uneven p orbitals, which aren't counted, often outweigh it.", "Where the asymmetry is near 1, Vzz's sign and axis say little.", "The remaining notes are on the crystal's structure and ground state.", "In rougher runs, whose k-points may differ, another magnetic order has nearly the lowest one's energy, and a gap in r²SCAN+U that is about 0.3 eV wider."]}, "run_times": {"this_property": ["r²SCAN+U single point with electric field gradients (20 atoms, 168 k-points, spin-polarised): 46 s on 16 vCPUs (AMD EPYC).", "r²SCAN+U single point (20 atoms, 168 k-points, spin-polarised): 69 s on 16 vCPUs (AMD EPYC).", "Together these used 31 vCPU-minutes."]}}